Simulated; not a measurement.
{"film": "Ru", "face": "Ru(0001)", "precursor": "Ru(acac)2(CO)2", "co_reactants": ["HI", "H2"], "abbreviations": {"Hacac": "acetylacetone (enol), C5H8O2", "acac": "acetylacetonate, C5H7O2"}, "about": "A calculated cycle of thermal atomic layer deposition (ALD), in growth on one face of the film itself, so it says nothing of nucleation on another material. Its values are calculated, and use a measurement only where they say so. The precursor and the process may never have been tried, and volatility wasn't calculated. * marks an adsorbed species, (g) a gas and (s) a solid. Formulas show which atoms are joined, and no multiple bonds.", "caveat": "In rev-vdW-DF2's tests of this slab with Cl, CO and an adatom, a finer k-mesh than the energies' moved an energy of adsorption by up to 0.01 eV (0.5%), a wider cell (where the site was the same) by 0.01 eV (0.6%), and more held layers by 0.07 eV (3.3%), where the percentages are of those energies' mean size.", "series": ["Thermal ALD on Ru(0001) with HI and then H2, in which the metal's precursor changes", "Thermal ALD on Ru(0001) from Ru(acac)2(CO)2, in which the co-reactant changes", "Thermal ALD from Ru(acac)2(CO)2 and HI and then H2, in which the film or its face changes"], "conditions": "Ru(acac)2(CO)2 at 10 Pa for 2 s, then HI at 100 Pa for 10 s, then H2 at 100 Pa for 10 s, each followed by 5 s in vacuum.", "method": {"slab": "The slab was cut from the crystal at rev-vdW-DF2's lattice (a = 2.711, c = 4.276 Å), and is 6.4 Å thick, with its lowest 50% of atoms held.", "dft": "Plane-wave PAW DFT in our DFT code. Each adsorbed fragment and each step was calculated alone on a slab about 11 to 14 Å wide. Learned potentials proposed poses and paths, and rev-vdW-DF2 gave the structures and the adsorbates' harmonic vibrations. r²SCAN+rVV10, optB88-vdW and RPBE are single points on those. optB88-vdW is close kin to rev-vdW-DF2, so their agreement shows little. RPBE has no dispersion, and can leave a molecule unbound on those structures, which acts as a false barrier to its landing, so its kinetics means little for bulky precursors.", "network": "The steps were listed by rule: the loss of each ligand, the scissions of small fragments, chosen transfers of H and of ligands, and the ways to volatile products. A step outside that list may be faster. A metal complex or silane that any of our cycles doses is taken only in the pose in which it lands, even where a step makes it on the face. Some have a form that is lower by 0.2 to about 2 eV, so such a step can be far too slow. A larger ligand breaks down only by the one or two routes that a rough search with the learned potential PET-MAD found easiest, and takes H in one order. That choice matters: for one Ru precursor, adding other cycles' carbon fragments cut the growth 7 to 600 times, and the precursor's own deposition thousands of times.", "rates": "Harmonic transition-state theory, on the adsorbates' own modes less a saddle's lowest, with those under 50 cm⁻¹ raised to that, and ideal gases with their full entropy. There's no tunnelling, and equivalent paths count once. Diffusion and a molecule's landing in its adsorbed state are assumed to have no barrier. An atom joins or leaves a solid, with no barrier, as a bare adatom. On a flat face a lone one usually lies well above the solid, so the last ligand may leave more easily at a real step or island. A metal atom can also do so with one of the face's O, as at a kink, and in a further run with one halogen. Either can give etching, which may or may not be real. Where DFT's layers of a compound film's own elements, or of Al or Zn, gather into islands, atoms also pass straight between those and the solids, which can speed etching as well as growth, though a step's values are a lone adatom's. Other atoms first have to leave theirs.", "simulation": "Our own mean-field rate equations, with 15 sites a nm² and nothing fitted to measurements, ran from the clean face for up to 100 cycles. Residues can go on building up for thousands, so even a growth that isn't marked as still changing may later fall, or stop. By-products never return, one with a metal, Si or B but no C or H leaves no faster than its vapour pressure in that functional allows (where it isn't also a reactant, and the calculated solids and 100 Pa of O2 can make it up; RPBE's is often many powers of ten above the others', and can give false etching), and the face keeps its structure. In a cycle, residues stay on top and block the face, and a solid that their chemical potentials favour is only noted. The precursor was also run by itself, on the steps that all its cycles on this face share, and once more with its metal's carbides, nitrides, oxides and phosphides free to grow and one atomic layer of the film within reach. Any carbon of its own can also become graphite, with no barrier, in a third such run, and in no other. In those three its own O, and its N except on a nitride, are crowded as its other fragments are. No other solid has a surface of its own, so the model can miss the growth of an oxide that ends a real window. The cycles ended sooner only where they repeated exactly, or were very slow to integrate. Any others are marked as still changing if their deposit varied by over 5% plus 0.005 atoms a nm² in the last 30, unless they swing. A swing's mean can depend on the time steps. Bare foreign adatoms that are under 1e-20 a site name no solid, unless the face also holds islands of them, or bare carbon chains.", "crowding": "A fragment's binding weakens as in DFT's layers of it, or of one with the same two or more atoms other than H, and steeply beyond the densest, which a small cell can make too sharp for a large ligand. Any other, and NH3, is raised by the layer's spreading pressure times its van der Waals footprint, and if it's volatile by at most its binding. Any attraction in DFT's layers is left out, unless single atoms gather into islands. A gas with a calculated vapour pressure counts as volatile above 1e-4 Pa, a sharp switch that can itself start or stop the growth. Only this cycle's own layers lend their curves, so another cycle on this face may crowd the same fragment differently. A molecule that may lie on top of the layer takes almost no room, so one that evaporates slowly can pile up past a layer. A metal complex's saddle is raised as its reactants are, and any other by the mean of its two sides. There are no hydrogen bonds between unlike species, so NH3 and H2O are hindered too much. In 5678 of our rev-vdW-DF2 calculations of a fragment or a saddle in a layer of another, made after this rule was chosen, the mean rise was 0.52 eV, and 0.80 eV by this rule, whose mean error was 0.50 eV (77% of the rises' mean size). 40% of those layers were of O, CO, Cl or F, and 75% on pure metals. A full layer can jam, since a step's products need their whole size in it, which can give a false lack of growth. Growth can be very sensitive to those sizes: making one residue 7% smaller cut one cycle's a hundredfold, and giving fragments that differ only in H their own sizes, in place of one, moved some onsets by over 200 K, in several functionals alike. The model also assumes that H crowds only H, that bare metal atoms crowd only each other, that a co-reactant's own O, N, halogen, Si, B, Al or Zn species crowd only each other (but for O beside a halide or oxide precursor), and that all the rest crowd each other. In DFT's layers those groups do crowd each other. The assumption stands in for a real layer's defects and for reactions on top of it, so the groups' amounts can add up to more than a real face holds. One further run has a single group. Where a layer was calculated in two cells, and its lone fragment binds more strongly in the wider one than in the narrower, that gain is left out, as is any smaller repulsion."}, "checks_against_measurements": ["This model missed our pass mark against published processes (70% of each outcome right, and temperatures within 50 K, better than guessing their median and 75% in order). So did an earlier version, whose cases guided its changes. It ran at its own doses, on flat faces, and is fitted to no case, but wasn't built blind to any. Growth counted, self-limited or not, at any temperature that the paper tried, unless one foreign solid stayed favoured. The figures are rev-vdW-DF2's. Its new cases are too few for a pass. Of 6 processes that grew the metal, it grew it in 3, but all of those are just old cases with one more dose. In 6 that grew an oxide or a nitride, it grew no metal, but nothing else either. For 7 precursors, its temperatures of decomposition were a mean 219 K from the published ones (42% of the absolute temperature; +162 K with its sign), or 120 K (23%; +40 K) if their carbon can become graphite, against 85 K for guessing their median. Many of the published ones are only upper bounds, and one is disputed. On the old cases, which are no test of the changes, it grew the metal in 19 of the 24 that did (RPBE in 4, and rev-vdW-DF2 in 2 if every adsorbate crowds every other), and wrongly in 3 of the 11 that didn't. It was off by 78 K (16%; +58 K) in 18 lowest reported temperatures of growth, against 47 K for guessing, and by 267 K (50%; +255 K) in 8 of decomposition, or 126 K (24%; +37 K) with graphite, against 86 K. Temperatures outside 50 to 650 °C count as those ends, and without graphite 9 of the 15 precursors didn't decompose below 650 °C. Most of the processes that grew the metal burn the ligands of Ru, Rh or Ir, and none confirms the model's growth from a chloride, or of a silicide or an aluminide.", "Against the tabulated enthalpies of 26 whole reactions of 12 precursors (halides, carbonyls and RuO₄), for each molecule of precursor, the mean absolute error was 1.57 eV (47% of the mean size) in rev-vdW-DF2, 1.59 (47%) in r²SCAN+rVV10, 1.94 (57%) in optB88-vdW and 1.76 (52%) in RPBE. Every one was too far uphill in every method, so the methods' spread doesn't show this error. VASP repeated three of them in all but RPBE, and was a further 0.05 to 0.36 eV uphill (2% to 13% of the error). In rev-vdW-DF2, 93 differences between them of over 0.3 eV (5.1 on average) were 15% off, and 95% had the right sign. So rev-vdW-DF2 missed our pass mark (0.5 eV and 15%). For 3 that burn two precursors' ligands, the mean absolute error was 5.53 eV (8.9% of the mean size) in rev-vdW-DF2, 4.46 (7.1%) in r²SCAN+rVV10, 5.67 (9.1%) in optB88-vdW and 4.88 (7.8%) in RPBE. So rev-vdW-DF2 missed our pass mark (the same).", "Against 15 barriers of small molecules on Ru, Rh, Ir and NiAl, derived from measurements (three are those of functionals that match molecular beams, one of them RPBE), the mean absolute error was 0.41 eV (46% of the mean size) in rev-vdW-DF2, 0.50 (55%) in r²SCAN+rVV10, 0.35 (39%) in optB88-vdW and 0.16 (18%) in RPBE. On average rev-vdW-DF2 put the 7 from the gas 0.56 eV (77%) too low, the 5 splittings on the surface 0.29 eV (31%) too low and the 3 recombinations 0.28 eV (22%) too high. In rev-vdW-DF2, 29 differences between them of over 0.2 eV (0.87 on average) were 58% off, and 86% had the right sign. So rev-vdW-DF2 missed our pass mark (0.2 eV and 25%, with differences under 50% off and 85% right in sign). RPBE met it. Trends between faces are barely tested. No measured case had a halogen, a precursor or a large ligand, or was on Mo or a silicide.", "Against 9 binding energies of H, O and small molecules on Ru, Rh and Ir, derived from measurements, the mean absolute error was 0.33 eV (29% of the mean size) in rev-vdW-DF2, 0.49 (43%) in r²SCAN+rVV10, 0.33 (29%) in optB88-vdW and 0.29 (25%) in RPBE. In rev-vdW-DF2, all of them were too strong. RPBE's error is mostly that of NH₃ and two alkanes, which it binds too weakly or not at all. In rev-vdW-DF2, 7 differences between them of over 0.2 eV (0.61 on average) were 25% off, and 100% had the right sign. So rev-vdW-DF2 missed our pass mark (0.2 eV and 25%, with differences under 50% off and 85% right in sign). Trends between faces are barely tested. No measured case had a halogen, a precursor or a large ligand, or was on Mo or a compound."], "this_network": {"fragments": 66, "steps": {"with a saddle": 93, "with no saddle on their lowest proposed path": 3, "with an estimated top": 2, "dropped, since a fragment of theirs falls apart by itself": 1}, "layers": 12}, "how_steps_are_given": "Each functional's list is the reaction energy and the barrier (electronic, in eV), and log10 of the rate constant per second at 200, 300 and 400 °C. All are for the bare face, and count from reactants that lie apart, so crowding changes them. A rate is the constant times each reactant's coverage, and a landing's is for one site at its dose's pressure. The bonds and the prefactor are rev-vdW-DF2's, and the prefactor goes with the electronic barrier at 300 °C. The lists of fastest steps rank only scissions, chosen transfers and desorption, and not additions or most other reverse steps, which may be faster.", "cycle": {"simulation": "rev-vdW-DF2's at 300 °C", "outcome": "self-limited growth, with solid C favoured", "its last cycle's balance for each Ru atom, to two figures, without traces but with side reactions, which an endless supply of gas can make huge": "Ru(acac)2(CO)2(g) + 18 HI(g) → Ru(s) + 1.5 C2H4(g) + 6 CO(g) + 7 H2(g) + 8.9 I2(g) + 3 CH4(g)", "doubt": "For its gases to leave at 300 °C, the model's crowding has to weaken their binding: I2's by at least 3.2 eV. On a real face they may stay, or react in another way.", "route": "One closed route along that cycle's net flows, for one unit of Ru. Others run beside it, so its net reaction needn't be the balance. On balance this route takes up no HI.", "net": {"reaction": "Ru(acac)2(CO)2(g) + 5 H2(g) → Ru(s) + 6 CO(g) + 6 CH4(g)", "electronic energy, and free energy at 200, 300 and 400 °C with each gas at 1 bar, in eV": {"rev-vdW-DF2": [2.1, -2.55, -3.54, -4.5], "r²SCAN+rVV10": [2.22, -2.43, -3.41, -4.37], "optB88-vdW": [2.01, -2.64, -3.63, -4.59], "RPBE": [-0.15, -4.8, -5.79, -6.75]}, "agreement": "The functionals agree on the sign at 300 °C, where they differ by up to 2.38 eV, or 58% of its mean size.", "by_other_methods": {"about": "Enthalpy at 298 K, partly from measurement. The gases and the solid's free atoms are in each method, in Gaussians, with rev-vdW-DF2's vibrations. The atoms condense by their elements' measured enthalpies of sublimation (CRC Handbook, 2000), and a compound forms from its elements in rev-vdW-DF2. It has no spin–orbit coupling, whose lowering of a heavy atom would put deposition further downhill. No rate or simulation uses it. Against the tabulated enthalpies of 12 reductions of gaseous halides and oxides by H₂, the mean absolute error was 0.46 eV (20% of the mean size) in ωB97M-V, 0.55 (23%) in ωB97M(2) and 0.35 (15%) in CCSD(T). So ωB97M-V missed our pass mark (0.5 eV and 15%). On the 26 reactions by which the slabs' methods were checked, the mean absolute error was 0.72 eV (21% of the mean size) in ωB97M-V, 0.85 (25%) in ωB97M(2) and 0.32 (9.4%) in CCSD(T). On the 3 that burn ligands, the mean absolute error was 1.68 eV (2.7% of the mean size) in ωB97M-V, 1.68 (2.7%) in ωB97M(2) and 0.32 (2.1%) in CCSD(T) (on the 1 that gave a value). No scored case had Rh or Ir.", "enthalpy_at_25_°C_eV": {"CCSD(T)": -0.41, "ωB97M-V": -0.53, "ωB97M(2)": 0.0}}}, "doses": [{"dose": "Ru(acac)2(CO)2", "sum": "Ru(acac)2(CO)2(g) → Ru(s) + 6 CO(g) + 4 H2(g) + 6 CH*", "steps": [{"step": "Ru(acac)2(CO)2(g) → Ru(acac)2(CO)2*", "rev-vdW-DF2": [-2.88, 0.0, 3.6, 3.6, 3.6], "r²SCAN+rVV10": [-3.7, 0.0, 3.6, 3.6, 3.6], "optB88-vdW": [-2.76, 0.0, 3.6, 3.6, 3.6], "RPBE": [0.52, 0.52, -9.6, -8.7, -8.1]}, {"step": "Ru(acac)2(CO)2* → Ru(CH3C(O)CHC(CH2)O)(acac)(CO)2* + H*", "rev-vdW-DF2": [-1.63, 0.04, 13.0, 13.1, 13.1], "r²SCAN+rVV10": [-1.8, 0.05, 13.0, 13.1, 13.1], "optB88-vdW": [-1.52, 0.07, 13.0, 13.0, 13.0], "RPBE": [-0.78, 0.06, 13.0, 13.0, 13.1], "bonds_at_the_saddle": "C–H 1.41 Å", "log10_prefactor": 13.4}, {"step": "Ru(CH3C(O)CHC(CH2)O)(acac)(CO)2* → Ru(acac)(CO)2* + CH3C(O)CHC(CH2)O*", "note": "Its lowest proposed path had no saddle. Any further barrier is the height of a pose on that path over the lowest one.", "rev-vdW-DF2": [-0.63, 0.51, 7.4, 8.4, 9.0], "r²SCAN+rVV10": [-0.58, 0.58, 6.7, 7.7, 8.5], "optB88-vdW": [-0.45, 0.52, 7.3, 8.3, 8.9], "RPBE": [-0.52, 0.57, 6.7, 7.8, 8.5], "log10_prefactor": 12.8}, {"step": "Ru(acac)(CO)2* → Ru(acac)(CO)* + CO*", "rev-vdW-DF2": [0.14, 0.37, 10.6, 11.3, 11.9], "r²SCAN+rVV10": [0.18, 0.37, 10.5, 11.3, 11.8], "optB88-vdW": [-0.04, 0.27, 11.5, 12.1, 12.5], "RPBE": [-0.89, 0.07, 13.0, 13.1, 13.1], "bonds_at_the_saddle": "Ru–C 2.89 Å", "log10_prefactor": 14.5}, {"step": "Ru(acac)(CO)* → Ru(acac)* + CO*", "rev-vdW-DF2": [0.16, 0.18, 10.5, 10.7, 10.9], "r²SCAN+rVV10": [0.18, 0.18, 11.6, 11.6, 11.6], "optB88-vdW": [0.14, 0.27, 9.5, 9.9, 10.2], "RPBE": [0.0, 0.83, 3.6, 5.0, 6.0], "bonds_at_the_saddle": "Ru–C 2.34 Å", "log10_prefactor": 12.3}, {"step": "Ru(acac)* → Ru(CH3C(O)CHC(CH2)O)* + H*", "rev-vdW-DF2": [-0.72, 0.23, 10.7, 10.9, 11.0], "r²SCAN+rVV10": [-0.91, 0.08, 12.4, 12.2, 12.1], "optB88-vdW": [-0.56, 0.43, 8.6, 9.2, 9.5], "RPBE": [0.11, 1.06, 1.9, 3.6, 4.8], "bonds_at_the_saddle": "C–H 1.39 Å", "log10_prefactor": 12.9}, {"step": "Ru(CH3C(O)CHC(CH2)O)* → Ru* + CH3C(O)CHC(CH2)O*", "rev-vdW-DF2": [-0.05, 0.51, 7.1, 8.0, 8.7], "r²SCAN+rVV10": [-0.1, 0.51, 7.1, 8.0, 8.7], "optB88-vdW": [0.04, 0.51, 7.1, 8.0, 8.7], "RPBE": [0.18, 0.55, 6.7, 7.7, 8.4], "bonds_at_the_saddle": "Ru–O 2.33 Å", "log10_prefactor": 12.5}, {"step": "CH3C(O)CHC(CH2)O* → CH2C(O)CHC(CH2)O* + H*", "times": "2", "rev-vdW-DF2": [-0.6, 0.17, 11.9, 12.1, 12.2], "r²SCAN+rVV10": [-0.65, 0.18, 11.8, 12.0, 12.1], "optB88-vdW": [-0.53, 0.25, 11.0, 11.3, 11.5], "RPBE": [-0.47, 0.27, 10.9, 11.2, 11.4], "bonds_at_the_saddle": "C–H 1.44 Å", "log10_prefactor": 13.5}, {"step": "CH2C(O)CHC(CH2)O* → CH2C(O)CHC(CH)O* + H*", "times": "2", "rev-vdW-DF2": [0.43, 0.96, 4.6, 6.2, 7.2], "r²SCAN+rVV10": [0.42, 0.98, 4.4, 6.0, 7.1], "optB88-vdW": [0.56, 1.09, 3.3, 5.0, 6.3], "RPBE": [0.59, 1.13, 2.9, 4.7, 6.0], "bonds_at_the_saddle": "C–H 1.65 Å", "log10_prefactor": 14.6}, {"step": "CH2C(O)CHC(CH)O* → CH2C(O)CHC(C)O* + H*", "times": "2", "rev-vdW-DF2": [-0.2, 0.45, 9.4, 10.1, 10.6], "r²SCAN+rVV10": [-0.29, 0.41, 9.9, 10.5, 10.9], "optB88-vdW": [-0.16, 0.5, 8.9, 9.7, 10.2], "RPBE": [-0.2, 0.45, 9.4, 10.1, 10.5], "bonds_at_the_saddle": "C–H 1.62 Å", "log10_prefactor": 14.0}, {"step": "CH2C(O)CHC(C)O* → CH2C(CH)O* + CCO*", "times": "2", "rev-vdW-DF2": [0.13, 0.92, 5.1, 6.7, 7.9], "r²SCAN+rVV10": [0.21, 1.06, 3.6, 5.5, 6.9], "optB88-vdW": [0.12, 0.91, 5.2, 6.8, 8.0], "RPBE": [-0.25, 0.66, 7.9, 9.1, 9.9], "bonds_at_the_saddle": "C–C 1.93 Å", "log10_prefactor": 14.9}, {"step": "CH2C(CH)O* → CH2C(C)O* + H*", "times": "2", "rev-vdW-DF2": [-0.27, 0.37, 10.2, 10.7, 11.1], "r²SCAN+rVV10": [-0.33, 0.36, 10.3, 10.8, 11.2], "optB88-vdW": [-0.23, 0.41, 9.7, 10.3, 10.8], "RPBE": [-0.22, 0.41, 9.7, 10.3, 10.8], "bonds_at_the_saddle": "C–H 1.61 Å", "log10_prefactor": 14.0}, {"step": "CH2C(C)O* → CCO* + CH2*", "times": "2", "rev-vdW-DF2": [-0.27, 0.54, 8.8, 9.7, 10.3], "r²SCAN+rVV10": [-0.24, 0.63, 7.9, 9.0, 9.7], "optB88-vdW": [-0.24, 0.61, 8.1, 9.1, 9.8], "RPBE": [-0.49, 0.41, 10.3, 10.9, 11.3], "bonds_at_the_saddle": "C–C 1.91 Å", "log10_prefactor": 14.5}, {"step": "CCO* → CO* + C*", "times": "4", "rev-vdW-DF2": [-0.63, 0.38, 9.0, 9.6, 10.0], "r²SCAN+rVV10": [-0.81, 0.31, 9.7, 10.2, 10.6], "optB88-vdW": [-0.62, 0.43, 8.4, 9.2, 9.7], "RPBE": [-0.59, 0.44, 8.4, 9.1, 9.6], "bonds_at_the_saddle": "C–C 1.76 Å", "log10_prefactor": 13.0}, {"step": "CO* → CO(g)", "times": "6", "rev-vdW-DF2": [2.03, 2.03, -5.3, -1.7, 0.8], "r²SCAN+rVV10": [2.22, 2.22, -7.3, -3.4, -0.6], "optB88-vdW": [1.99, 1.99, -4.8, -1.3, 1.1], "RPBE": [1.65, 1.65, -1.2, 1.7, 3.7], "log10_prefactor": 16.2}, {"step": "CH2* → CH* + H*", "times": "2", "rev-vdW-DF2": [-0.59, 0.07, 12.9, 12.9, 13.0], "r²SCAN+rVV10": [-0.65, 0.06, 13.0, 13.0, 13.0], "optB88-vdW": [-0.57, 0.08, 12.7, 12.8, 12.8], "RPBE": [-0.55, 0.07, 12.8, 12.9, 12.9], "bonds_at_the_saddle": "C–H 1.50 Å", "log10_prefactor": 13.5}, {"step": "C* + H* → CH*", "times": "4", "rev-vdW-DF2": [-0.05, 0.79, 4.9, 6.4, 7.5], "r²SCAN+rVV10": [0.04, 0.86, 4.2, 5.8, 7.0], "optB88-vdW": [-0.11, 0.79, 5.0, 6.4, 7.5], "RPBE": [-0.12, 0.78, 5.1, 6.6, 7.6], "bonds_at_the_saddle": "C–H 1.62 Å", "log10_prefactor": 13.4}, {"step": "2 H* → H2*, with no saddle by assumption", "times": "4", "note": "Many starts of H2* fell apart as they relaxed on the learned potential PET-MAD, so the simulation lets it split and rejoin with no saddle, beside any path that has one. DFT didn't test that.", "reaction_energy_eV": {"rev-vdW-DF2": 0.71, "r²SCAN+rVV10": 0.77, "optB88-vdW": 0.67, "RPBE": 0.66}}, {"step": "H2* → H2(g)", "times": "4", "rev-vdW-DF2": [0.52, 0.52, 9.1, 9.9, 10.5], "r²SCAN+rVV10": [0.69, 0.69, 7.3, 8.5, 9.3], "optB88-vdW": [0.44, 0.44, 9.9, 10.6, 11.1], "RPBE": [0.28, 0.28, 11.6, 12.0, 12.3], "log10_prefactor": 14.5}, {"step": "Ru* → Ru(s)", "reaction_energy_eV": {"rev-vdW-DF2": -1.34, "r²SCAN+rVV10": -1.37, "optB88-vdW": -1.26, "RPBE": -1.24}}]}, {"dose": "H2", "sum": "9 H2(g) + 6 CH* → 6 CH4(g)", "steps": [{"step": "H2(g) → H2*", "times": "9", "rev-vdW-DF2": [-0.52, 0.0, 5.8, 5.7, 5.7], "r²SCAN+rVV10": [-0.69, 0.0, 5.8, 5.7, 5.7], "optB88-vdW": [-0.44, 0.0, 5.8, 5.7, 5.7], "RPBE": [-0.28, 0.0, 5.8, 5.7, 5.7]}, {"step": "H2* → 2 H*, with no saddle by assumption", "times": "9", "note": "Many starts of H2* fell apart as they relaxed on the learned potential PET-MAD, so the simulation lets it split and rejoin with no saddle, beside any path that has one. DFT didn't test that.", "reaction_energy_eV": {"rev-vdW-DF2": -0.71, "r²SCAN+rVV10": -0.77, "optB88-vdW": -0.67, "RPBE": -0.66}}, {"step": "CH* + H* → CH2*", "times": "6", "rev-vdW-DF2": [0.59, 0.66, 6.1, 7.4, 8.2], "r²SCAN+rVV10": [0.65, 0.71, 5.5, 6.9, 7.8], "optB88-vdW": [0.57, 0.66, 6.1, 7.4, 8.2], "RPBE": [0.55, 0.62, 6.5, 7.7, 8.5], "bonds_at_the_saddle": "C–H 1.50 Å", "log10_prefactor": 13.1}, {"step": "CH2* + H* → CH3*", "times": "6", "rev-vdW-DF2": [0.19, 0.63, 6.2, 7.4, 8.3], "r²SCAN+rVV10": [0.24, 0.67, 5.7, 7.0, 7.9], "optB88-vdW": [0.13, 0.62, 6.3, 7.5, 8.4], "RPBE": [0.12, 0.6, 6.5, 7.7, 8.5], "bonds_at_the_saddle": "C–H 1.59 Å", "log10_prefactor": 12.9}, {"step": "CH3* + H* → CH4*", "times": "6", "rev-vdW-DF2": [0.52, 1.16, 1.8, 4.1, 5.7], "r²SCAN+rVV10": [0.67, 1.28, 0.6, 3.1, 4.8], "optB88-vdW": [0.31, 1.06, 2.9, 5.0, 6.5], "RPBE": [-0.01, 0.96, 4.0, 5.9, 7.2], "bonds_at_the_saddle": "C–H 1.56 Å", "log10_prefactor": 14.3}, {"step": "CH4* → CH4(g)", "times": "6", "rev-vdW-DF2": [0.13, 0.13, 11.4, 11.4, 11.4], "r²SCAN+rVV10": [0.18, 0.18, 10.8, 10.9, 11.0], "optB88-vdW": [0.16, 0.16, 10.9, 11.1, 11.1], "RPBE": [-0.11, 0.0, 13.0, 13.1, 13.1], "log10_prefactor": 12.5}]}]}, "competing_reactions": {"fastest_steps_of_each_reactant_and_ligand": {"Ru(acac)2(CO)2*": [{"step": "Ru(acac)2(CO)2* → Ru(CH3C(O)CHC(CH2)O)(acac)(CO)2* + H*", "values": "as above"}, {"step": "Ru(acac)2(CO)2* → Ru(acac)2(CO)* + CO*", "rev-vdW-DF2": [-1.41, 0.1, 11.3, 11.6, 11.8], "r²SCAN+rVV10": [-1.51, 0.24, 9.8, 10.4, 10.8], "optB88-vdW": [-1.33, 0.02, 12.2, 12.3, 12.4], "RPBE": [-0.73, 0.04, 12.0, 12.2, 12.3], "bonds_at_the_saddle": "Ru–C 2.38 Å", "log10_prefactor": 12.5}, {"step": "Ru(acac)2(CO)2* → Ru(acac)(CO)2* + acac*", "note": "Its top is the highest of several saddles.", "rev-vdW-DF2": [-1.73, 0.7, 5.7, 7.0, 8.0], "r²SCAN+rVV10": [-1.67, 0.76, 5.0, 6.5, 7.6], "optB88-vdW": [-1.52, 0.62, 6.5, 7.7, 8.6], "RPBE": [-0.88, 0.78, 4.8, 6.3, 7.4], "bonds_at_the_saddle": "Ru–O 2.09 Å", "log10_prefactor": 13.2}, {"step": "Ru(acac)2(CO)2* → Ru(acac)2(CO)2(g)", "rev-vdW-DF2": [2.88, 2.88, -10.0, -4.5, -0.7], "r²SCAN+rVV10": [3.7, 3.7, -18.8, -11.7, -6.8], "optB88-vdW": [2.76, 2.76, -8.8, -3.5, 0.2], "RPBE": [-0.52, 0.0, 13.0, 13.1, 13.1], "log10_prefactor": 20.8}], "HI*": [{"step": "acac* + HI* → Hacac* + I*", "rev-vdW-DF2": [-1.83, 0.0, 12.9, 12.7, 12.5], "r²SCAN+rVV10": [-1.97, 0.0, 13.0, 12.9, 12.7], "optB88-vdW": [-1.77, 0.0, 12.6, 12.4, 12.3], "RPBE": [-1.76, 0.11, 10.6, 10.8, 10.9], "bonds_at_the_saddle": "I–H 1.72 Å, O–H 1.98 Å", "log10_prefactor": 12.7}, {"step": "HI* → H* + I*", "note": "Its top isn't a converged saddle, but is held where a learned potential's was.", "rev-vdW-DF2": [-2.42, 0.0, 12.5, 12.5, 12.5], "r²SCAN+rVV10": [-2.64, 0.0, 12.5, 12.5, 12.5], "optB88-vdW": [-2.32, 0.0, 12.4, 12.4, 12.4], "RPBE": [-2.24, 0.02, 12.3, 12.3, 12.3], "log10_prefactor": 12.5}, {"step": "HI* + O* → OH* + I*", "rev-vdW-DF2": [-1.69, 0.02, 12.2, 12.2, 12.2], "r²SCAN+rVV10": [-1.84, 0.02, 12.1, 12.1, 12.1], "optB88-vdW": [-1.62, 0.02, 12.2, 12.2, 12.2], "RPBE": [-1.57, 0.07, 11.6, 11.7, 11.8], "bonds_at_the_saddle": "I–H 1.71 Å, H–O 1.71 Å", "log10_prefactor": 12.3}, {"step": "HI* → HI(g)", "rev-vdW-DF2": [0.78, 0.78, 6.7, 8.0, 8.9], "r²SCAN+rVV10": [0.9, 0.9, 5.5, 7.0, 8.1], "optB88-vdW": [0.77, 0.77, 6.8, 8.1, 9.0], "RPBE": [0.17, 0.17, 13.0, 13.1, 13.1], "log10_prefactor": 14.9}], "H2*": [{"step": "H2* → 2 H*", "rev-vdW-DF2": [-0.71, 0.04, 13.0, 13.1, 13.1], "r²SCAN+rVV10": [-0.77, 0.02, 13.0, 13.1, 13.1], "optB88-vdW": [-0.67, 0.05, 13.0, 13.1, 13.1], "RPBE": [-0.66, 0.04, 13.0, 13.1, 13.1], "bonds_at_the_saddle": "H–H 1.18 Å", "log10_prefactor": 13.4}, {"step": "H2* → H2(g)", "values": "as above"}], "acac*": [{"step": "acac* + HI* → Hacac* + I*", "values": "as above"}, {"step": "acac* → CH3C(O)CHC(CH2)O* + H*", "rev-vdW-DF2": [-0.54, 0.24, 12.0, 12.2, 12.4], "r²SCAN+rVV10": [-0.72, 0.12, 13.0, 13.1, 13.1], "optB88-vdW": [-0.45, 0.34, 11.0, 11.4, 11.7], "RPBE": [-0.41, 0.34, 11.0, 11.4, 11.7], "bonds_at_the_saddle": "C–H 1.43 Å", "log10_prefactor": 14.4}], "CO*": [{"step": "CO* → CO(g)", "values": "as above"}, {"step": "CO* → C* + O*", "rev-vdW-DF2": [-0.25, 2.03, -8.7, -5.1, -2.5], "r²SCAN+rVV10": [-0.44, 2.07, -9.1, -5.4, -2.8], "optB88-vdW": [-0.18, 2.13, -9.8, -5.9, -3.2], "RPBE": [0.21, 2.42, -12.9, -8.5, -5.4], "bonds_at_the_saddle": "C–O 1.77 Å", "log10_prefactor": 12.8}]}, "the_precursor_alone": {"about": "One dose and purge of the precursor on the clean face at 400 °C, in rev-vdW-DF2's simulation.", "gases_given_off_less_taken_up_per_nm2": {"H2(g)": 13, "CO(g)": 11, "Ru(acac)2(CO)2(g)": -1.9}, "left_on_each_nm2": {"C2*": 5.2, "C*": 0.55, "CHC*": 0.12, "CH*": 0.067}, "one_of_its_routes": "Ru(acac)2(CO)2(g) → Ru(s) + 6 CO(g) + 7 H2(g) + 3 C2*", "steps": [{"step": "Ru(acac)2(CO)2(g) → Ru(acac)2(CO)2*", "values": "as above"}, {"step": "Ru(acac)2(CO)2* → Ru(CH3C(O)CHC(CH2)O)(acac)(CO)2* + H*", "values": "as above"}, {"step": "Ru(CH3C(O)CHC(CH2)O)(acac)(CO)2* → Ru(acac)(CO)2* + CH3C(O)CHC(CH2)O*", "values": "as above"}, {"step": "Ru(acac)(CO)2* → Ru(acac)(CO)* + CO*", "values": "as above"}, {"step": "Ru(acac)(CO)* → Ru(acac)* + CO*", "values": "as above"}, {"step": "Ru(acac)* → Ru(CH3C(O)CHC(CH2)O)* + H*", "values": "as above"}, {"step": "Ru(CH3C(O)CHC(CH2)O)* → Ru* + CH3C(O)CHC(CH2)O*", "values": "as above"}, {"step": "CH3C(O)CHC(CH2)O* → CH2C(O)CHC(CH2)O* + H*", "times": "2", "values": "as above"}, {"step": "CH2C(O)CHC(CH2)O* → CH2C(O)CHC(CH)O* + H*", "times": "2", "values": "as above"}, {"step": "CH2C(O)CHC(CH)O* → CH2C(O)CHC(C)O* + H*", "times": "2", "values": "as above"}, {"step": "CH2C(O)CHC(C)O* → CH2C(CH)O* + CCO*", "times": "2", "values": "as above"}, {"step": "CH2C(CH)O* → CH2C(C)O* + H*", "times": "2", "values": "as above"}, {"step": "CH2C(C)O* → CCO* + CH2*", "times": "2", "values": "as above"}, {"step": "CCO* → CO* + C*", "times": "4", "values": "as above"}, {"step": "CO* → CO(g)", "times": "6", "values": "as above"}, {"step": "CH2* → CH* + H*", "times": "2", "values": "as above"}, {"step": "Ru* → Ru(s)", "values": "as above"}, {"step": "CH* + C* → CHC*", "times": "3", "rev-vdW-DF2": [0.3, 1.35, -1.4, 1.1, 2.9], "r²SCAN+rVV10": [0.41, 1.48, -2.8, 0.0, 1.9], "optB88-vdW": [0.32, 1.36, -1.5, 1.1, 2.8], "RPBE": [0.26, 1.31, -0.9, 1.5, 3.2], "bonds_at_the_saddle": "C–C 2.12 Å", "log10_prefactor": 13.0}, {"step": "CHC* → C2* + H*", "times": "3", "rev-vdW-DF2": [0.48, 1.31, 0.7, 2.9, 4.5], "r²SCAN+rVV10": [0.42, 1.31, 0.7, 2.9, 4.5], "optB88-vdW": [0.52, 1.35, 0.3, 2.6, 4.2], "RPBE": [0.55, 1.37, 0.0, 2.4, 4.0], "bonds_at_the_saddle": "C–H 1.60 Å", "log10_prefactor": 14.4}, {"step": "C* + H* → CH*", "values": "as above"}, {"step": "2 H* → H2*, with no saddle by assumption", "times": "7", "values": "as above"}, {"step": "H2* → H2(g)", "times": "7", "values": "as above"}]}, "by_thermodynamics": {"about": "Each reactant's most favourable overall reaction by itself or with the film, whatever its rate, among the calculated solids and this network's gases, by rev-vdW-DF2's free energy at 300 °C.", "Ru(acac)2(CO)2": {"reaction": "Ru(acac)2(CO)2(g) → Ru(s) + 11/2 C(s) + 3 CO2(g) + 7/2 CH4(g)", "electronic energy, and free energy at 200, 300 and 400 °C with each gas at 1 bar, in eV": {"rev-vdW-DF2": [-3.04, -6.67, -7.35, -8.02], "r²SCAN+rVV10": [-2.85, -6.47, -7.16, -7.82], "optB88-vdW": [-2.87, -6.49, -7.18, -7.85], "RPBE": [-3.36, -6.99, -7.67, -8.34]}, "agreement": "The functionals agree on the sign at 300 °C, where they differ by up to 0.51 eV, or 7% of its mean size."}, "HI": "none", "H2": "none"}, "decomposition_in_the_gas": {"method": "Single points in Gaussian bases in our DFT code, on PBE0-D3(BJ) structures, for the single steps that a search with the learned potential OrbMol-v2 found likeliest. Saddles have transition-state theory's rates, and bonds that break without one a ceiling, from rejoining at every collision. The rates are for 10 Pa of the vapour in 100 Pa of N2, and are forward ones alone, so less is lost where the products rejoin. Surfaces, chains and routes of several steps aren't counted, and can be far faster. Against 5 measured rates of silanes' and aluminium alkyls' eliminations at high pressure, the rates were off by a mean factor of 18.1 in ωB97M-V, 19.8 in PBE0-D3(BJ) and 86.0 in r²SCAN-D4. As free-energy barriers, in ωB97M-V, 8 differences between them of over 0.2 eV (0.68 on average) were 29% off, and 100% had the right sign. So ωB97M-V missed our pass mark (tenfold, with differences under 50% off and 85% right in sign). No transition metal's rate was checked, nor the slowing at low pressure. These rates aren't in the simulation.", "Ru(acac)2(CO)2": {"fastest_at_400_°C": "Ru(acac)2(CO)2 → Ru(acac)2(CO) + CO", "log10 of a ceiling on the calculated channels' forward rate per second at 200, 300 and 400 °C": {"ωB97M-V": [0.8, 3.8, 5.8], "PBE0-D3(BJ)": [-1.2, 2.2, 4.5], "r²SCAN-D4": [-3.8, 0.0, 2.6], "ωB97M(2)": [-1.1, 2.2, 4.6], "CCSD(T)": [-0.4, 2.8, 5.1]}}, "HI": {"fastest_at_400_°C": "HI → H + I", "log10 of a ceiling on the calculated channels' forward rate per second at 200, 300 and 400 °C": {"ωB97M-V": [-24.1, -18.8, -15.0], "PBE0-D3(BJ)": [-24.3, -18.9, -15.1], "r²SCAN-D4": [-24.6, -19.2, -15.3], "ωB97M(2)": [-24.9, -19.4, -15.6], "CCSD(T)": [-25.1, -19.6, -15.7]}}, "H2": {"fastest_at_400_°C": "H2 → 2 H", "log10 of a ceiling on the calculated channels' forward rate per second at 200, 300 and 400 °C": {"ωB97M-V": [-39.8, -31.6, -25.8], "PBE0-D3(BJ)": [-38.0, -30.1, -24.5], "r²SCAN-D4": [-39.4, -31.3, -25.6], "ωB97M(2)": [-39.8, -31.6, -25.8], "CCSD(T)": [-40.2, -31.9, -26.1]}}}}, "simulated_growth": {"about": "Simulated every 25 °C. Growth is the metal's atoms a nm² in the last cycle, and counts from 0.15. It's unlimited, as in chemical vapour deposition, if it's over 30 or if a dose of the precursor by itself still deposits over a quarter as much after 200 to 1,900 s of it, on the shared steps, which lack any traps or routes that this cycle's add. That deposit may then still be changing, by tenfold or more. What one reactant deposits otherwise is named at about that share, and etching is a net loss of the metal. Such rates assume an endless supply of gas. Self-limited growth needn't be saturated, since the cycle may clear the residues that stop a reactant by itself. A window is where growth is self-limited, the metal's share of the deposit is within 9 at.% of the film's, the precursor doesn't go on depositing with its residues, and no foreign solid is named. One is named only if it's favoured at the end of every dose (in unlimited growth, of the precursor's), among the elements and the incomplete set of compounds, nearly all binary, that were calculated. The face also has to hold over one atom a nm² of each of its foreign elements, even if only in whole ligands, so a solid may be favoured within a window too. Of several, the one that gains most for each of its atoms is named, though another may be more stable. All four functionals put every checked deposition from a halide, a carbonyl or RuO4 too far uphill, by about half of its enthalpy's mean size, so a lack of growth, or etching, may be false even where they agree.", "doubt": "The precursor's carbon has no sink in the model's main runs, so any that stays shuts the face, and limits the growth by assumption. A lack of deposition by the precursor alone, or a window's upper end, is therefore no sign that it's stable. In the other limit, if its carbon can also become graphite with no barrier, which may be too easy, the precursor alone first goes on depositing at 175 °C in rev-vdW-DF2. Only bare C atoms and chains become graphite, so any other fragments can jam the face, and delay that by over 100 K.", "rev-vdW-DF2": {"outcomes": {"50 to 150 °C": "no growth of Ru, with solid C favoured", "175 to 650 °C": "self-limited growth, with solid C favoured"}, "°C": [100, 150, 200, 250, 300, 350, 400], "Ru in a cycle": [0.0091, 0.047, 0.37, 0.47, 0.69, 0.96, 1.1], "Ru from the precursor alone, with no sink for its carbon": [0, 0, 0, 0, 0, 0, 0], "Ru from the precursor alone, if its residues can form solids, and its carbon graphite, with no barrier": [0, 0.061, 2.5, 49, 460, 2900, 14000], "C left in broken ligands by its first dose": [12, 14, 18, 14, 12, 12, 11], "at_150_°C_where_the_cycles_give_no_growth": {"left_on_each_nm2": {"CH*": 12, "I*": 6.9, "H*": 0.56, "CCO*": 0.34}, "most_limiting_step": "CH3* + H* → CH4*, in the dose and purge of H2. Its barrier on the bare face is 1.16 eV. Made ten times faster both ways, it raises the growth a few cycles later from 0.047 to 0.27, the most of 19 tried that pile up no residue. Over the last 20 of 200 more cycles the mean growth is 0.28 with that haste, and 0.047 without."}}, "r²SCAN+rVV10": {"outcomes": {"50 to 125 °C": "no growth of Ru, with solid C favoured", "150 to 275 °C": "self-limited growth, with solid C favoured", "300 to 650 °C": "self-limited growth"}, "°C": [100, 150, 200, 250, 300, 350, 400], "Ru in a cycle": [0.012, 0.24, 0.51, 1.0, 1.4, 1.6, 1.6], "Ru from the precursor alone, with no sink for its carbon": [0, 0, 0, 0, 0, 0, 0], "Ru from the precursor alone, if its residues can form solids, and its carbon graphite, with no barrier": [0, 0.011, 0.47, 11, 160, 1400, 8300], "C left in broken ligands by its first dose": [13, 12, 16, 16, 12, 12, 12], "at_125_°C_where_the_cycles_give_no_growth": {"left_on_each_nm2": {"H*": 7.7, "I*": 6.9, "CH*": 6.7, "CO*": 4.8}}}, "optB88-vdW": {"outcomes": {"50 to 150 °C": "no growth of Ru, with solid C favoured", "175 to 650 °C": "self-limited growth, with solid C favoured"}, "°C": [100, 150, 200, 250, 300, 350, 400], "Ru in a cycle": [0.025, 0.095, 0.41, 0.55, 1.0, 1.3, 1.4], "Ru from the precursor alone, with no sink for its carbon": [0, 0, 0, 0, 0, 0, 0], "Ru from the precursor alone, if its residues can form solids, and its carbon graphite, with no barrier": [0, 0.21, 8.0, 130, 960, 4900, 22000], "C left in broken ligands by its first dose": [12, 15, 17, 12, 12, 11, 11], "at_150_°C_where_the_cycles_give_no_growth": {"left_on_each_nm2": {"CH*": 9.6, "I*": 6.9, "CCO*": 0.77, "CHC*": 0.64}, "most_limiting_step": "CH3* + H* → CH4*, in the dose and purge of H2. Its barrier on the bare face is 1.06 eV. Made ten times faster both ways, it raises the growth a few cycles later from 0.095 to 0.51, the most of 20 tried that pile up no residue. Over the last 20 of 200 more cycles the mean growth is 0.51 with that haste, and 0.095 without."}}, "RPBE": {"outcomes": {"50 to 650 °C": "no growth of Ru"}, "°C": [100, 150, 200, 250, 300, 350, 400], "Ru in a cycle": [0, 0, 0, 0, 0, 0, 0], "Ru from the precursor alone, with no sink for its carbon": [0, 0, 0, 0, 0, 0, 0], "Ru from the precursor alone, if its residues can form solids, and its carbon graphite, with no barrier": [0, 0, 0, 0, 0, 0, 0], "C left in broken ligands by its first dose": [0, 0, 0, 0, 0, 0, 0], "at_400_°C_where_the_cycles_give_no_growth": {"left_on_each_nm2": {"I*": 4.4}, "most_limiting_step": "Ru(acac)2(CO)2* → Ru(CH3C(O)CHC(CH2)O)(acac)(CO)2* + H*, in the dose and purge of Ru(acac)2(CO)2. Its barrier on the bare face is 0.06 eV. Made ten times faster both ways, it raises the growth a few cycles later from 1.2e-07 to 2.2e-07, the most of 31 tried that pile up no residue. Over the last 20 of 200 more cycles the mean growth is 2.2e-07 with that haste, and 1.2e-07 without."}}, "rev-vdW-DF2, if every adsorbate crowds every other": {"50 to 225 °C": "no growth of Ru, with solid C favoured", "250 to 550 °C": "no growth of Ru", "575 to 650 °C": "self-limited growth"}, "rev-vdW-DF2, if a metal atom can join or leave the film with one halogen, as at a kink": {"50 to 150 °C": "no growth of Ru, with solid C favoured", "175 to 650 °C": "self-limited growth, with solid C favoured"}}, "one_simulated_cycle": {"about": "Cycle 4 of rev-vdW-DF2's simulation at 300 °C, on each nm². Only the largest amounts are given.", "doses": [{"dose": "Ru(acac)2(CO)2", "gases_given_off_less_taken_up": {"CO(g)": 4.1, "H2(g)": 3.8, "Ru(acac)2(CO)2(g)": -0.69}, "left_after_its_purge": {"I*": 6.9, "CHC*": 2.5, "C2*": 2.5, "CH*": 1.9, "C*": 0.15}}, {"dose": "HI", "gases_given_off_less_taken_up": {"HI(g)": -12, "I2(g)": 6.2, "H2(g)": 6.0, "I(g)": 0.0088}, "left_after_its_purge": {"I*": 6.9, "CHC*": 2.7, "C2*": 2.2, "CH*": 2.0, "C*": 0.17}}, {"dose": "H2", "gases_given_off_less_taken_up": {"H2(g)": -5.0, "CH4(g)": 2.0, "C2H4(g)": 1.1}, "left_after_its_purge": {"I*": 6.9, "C2*": 1.5, "CHC*": 1.4, "C*": 1.1, "CH*": 0.95}}]}, "simulated_window_up_to_400_°C": {"rev-vdW-DF2": "none", "r²SCAN+rVV10": "300 to 400 °C", "optB88-vdW": "none", "RPBE": "none", "agreement": "The functionals disagree on whether there is one.", "rev-vdW-DF2, if every adsorbate crowds every other": "none", "rev-vdW-DF2, if a metal atom can join or leave the film with one halogen, as at a kink": "none", "what the precursor's own deposition leaves of each window if its carbon can also become graphite with no barrier": {"r²SCAN+rVV10": "none"}, "self-limited growth, without the window's other conditions": {"rev-vdW-DF2": "175 to 400 °C", "r²SCAN+rVV10": "150 to 400 °C", "optB88-vdW": "175 to 400 °C", "RPBE": "none"}}}